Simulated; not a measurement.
{"formula": "Y3CuSiS7", "space_group": "P6_3", "property": "surface energy and band edges", "of": {"face": "(1 0 -1 0)", "termination": "S, with S at 0.51 Å and Y at 1.02 Å beneath it as cut"}, "method": {"name": "r²SCAN on a slab, with HSE06 for the band edges that are marked so", "program": "dft", "known_error": "In our tests on ten faces, ionisation energies were on average 0.4 eV off in HSE06 and 0.8 in r²SCAN, and up to 1.1 and 1.7 too low (MgO), and seven faces' affinities 0.3 and 0.4 eV off on average, and up to 0.9 and 1.2; the surface energy is untested."}, "notes": ["The cut breaks 14.2 Y–S (2.79 to 3.00 Å) bonds per nm², for the two new faces together.", "The slab is bare and stoichiometric. A learned potential (PET-OMat) chose its cut and starting positions, from which r²SCAN relaxed it, with its middle held. A reconstruction may have been missed.", "The remaining notes are on the crystal's structure and ground state.", "r²SCAN puts Cu's and Ag's filled d levels too high, so such a compound's gap is typically 0.6 to 1.1 eV too narrow, and can close."], "values": {"surface_energy_J_per_m2": 0.67, "ionisation_energy_eV": 5.84, "electron_affinity_eV": 3.78, "ionisation_energy_hse06_eV": 6.32, "electron_affinity_hse06_eV": 3.57, "gap_at_face_eV": 2.06, "tensile_surface_stress_averaged_over_directions_N_per_m": 1.0, "outer_atoms_move_out_from_slab_middle_A": {"S": -0.01}}, "structure": {"cell": {"a": 9.887, "c": 5.704}, "sites": [["Y", "6c", 0.1291, 0.3574, 0], ["Cu", "2a", 0, 0, 0.4558], ["Si", "2b", "1/3", "2/3", 0.5892], ["S", "2b", "1/3", "2/3", 0.2209], ["S", "6c", 0.0941, 0.2565, 0.4713], ["S", "6c", 0.1072, 0.5835, 0.7375]], "relaxed_in": "r²SCAN", "starting_structure": "a calculated one from the Materials Project", "slab": {"atoms": 72, "thickness_A": 25.7, "surface_cell": {"a": 5.7, "b": 9.89, "gamma": 90.0}}}, "ground_state": {"method": "r²SCAN", "program": "dft", "energy_above_hull_meV_per_atom": 0, "magnetic_order": "none"}, "run_times": {"this_property": ["The learned potential PET-OMat, first guess at the structure, which DFT may not use (24 atoms): 12 s on 4 vCPUs (Intel Xeon).", "The learned potential PET-OMat, screening and relaxations of candidate slabs, 5 runs (at most 128 atoms): from 64 s (1 face) to 5.1 min (13 faces) on 16 vCPUs (Intel Xeon), summing to 11 min.", "r²SCAN relaxation in a fixed cell, 6 runs (cell with vacuum): from 26 s (48 atoms, 6 k-points, 5 steps) to 1.9 min (120 atoms, 3 k-points, 6 steps) on 16 vCPUs (AMD EPYC), summing to 6.4 min.", "r²SCAN single point, 23 runs: from 20 s (72 atoms, 3 k-points, cell with vacuum) to 8.6 min (120 atoms, 30 k-points, cell with vacuum) on 16 vCPUs (AMD EPYC), summing to 48 min.", "r²SCAN single point, 5 runs (24 atoms): from 23 s to 45 s (both of those: 36 k-points) on 4 vCPUs (AMD EPYC), summing to 2.8 min.", "r²SCAN single point with band energies, 3 runs (bands at 18 k-points, cell with vacuum): from 1.9 min (72 atoms, 12 k-points) to 6.3 min (120 atoms, 8 k-points) on 16 vCPUs (AMD EPYC), summing to 12 min.", "r²SCAN single point with band energies (24 atoms, 36 k-points, bands at 1 k-point): 26 s on 4 vCPUs (AMD EPYC).", "HSE06 single point with band energies (24 atoms, 36 k-points, bands at 2 k-points): 61 s on 16 vCPUs (AMD EPYC).", "HSE06 single point, 3 runs (cell with vacuum): from 22 min (48 atoms, 6 k-points) to 37 min (72 atoms, 3 k-points) on 16 vCPUs (AMD EPYC), summing to 88 min.", "Together these used 45 vCPU-hours.", "These runs were for 9 cuts of its faces together."]}}